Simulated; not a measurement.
{"formula": "Gd0.125Y0.875NbO4", "space_group": "C2/c", "property": "random alloy", "of": {"alloy": "Gd1-xYxNbO4", "x": 0.875}, "method": {"name": "r²SCAN on a special quasirandom cell of 96 atoms, at 0 K and without the entropy of mixing; the gap is HSE06's without spin–orbit coupling, from that cell's highest filled level to its lowest empty one", "program": "The DFT code, and icet 4.0 for the arrangement"}, "notes": ["The gap is that of one small arrangement, whose outermost levels may lie on a few atoms, so it can differ in a larger cell.", "In our tests two codes' mixing energies differed by up to 1.3 meV per atom, which here would be 0.07 eV in the interaction parameter.", "r²SCAN can choose the wrong magnetic order for an end member, or give one to a crystal that really has none.", "The cell holds only 2 Gd atoms, so it is a rough stand-in for a random alloy.", "The distances are means over each shared site's 8 nearest atoms.", "Our list of phases has no other structure of this formula, so none was compared."], "structure": {"cell": {"a": 7.094, "b": 11.001, "c": 5.098, "beta": 131.81}, "sites": [[{"Gd": 0.125, "Y": 0.875}, "4e", 0, 0.1284, 0.25], ["Nb", "4e", 0, 0.6081, 0.25], ["O", "8f", 0.16, 0.2898, 0.6617], ["O", "8f", 0.2467, 0.4675, 0.2009]], "relaxed_in": "r²SCAN", "starting_structure": "one between the relaxed GdNbO4 and YNbO4, both begun in the structure of GdNbO4, which is a calculated one from the Materials Project"}, "values": {"band_gap_eV": 5.24, "mixing_energy_meV_per_atom": 0.3, "interaction_parameter_eV_per_shared_site": 0.016, "formation_energy_eV_per_atom": -3.456, "net_spin_moment_μB_per_atom": 0.0, "mean_sizes_of_spin_moments_in_atomic_spheres_μB": {"Gd": 6.88}, "density_g_per_cm3": 5.7, "volume_Å3_per_atom": 12.36, "volume_above_vegards_law_percent": 0.0, "mean_nearest_neighbour_distances_Å": {"Gd–O": 2.39, "Y–O": 2.36}}, "ground_state": {"method": "r²SCAN", "program": "dft", "energy_above_hull_meV_per_atom": 0}, "notes_on_the_results": {"notes": ["The cell's spins were started in the antiferromagnetic order that was found for GdNbO4. No other start was tried, so a lower state may exist, and a real alloy's spins may be disordered. The mixing energy is taken from each end member's own lowest state, which for YNbO4 has no moments.", "The search for the arrangement kept half of the Y atoms on the sites of each direction of spin, as a random alloy has them on average.", "The structure is the supercell's average, in GdNbO4's symmetry, and the atoms lie up to 0.03 Å from its sites. A learned potential took the relaxation's first steps, and DFT finished it.", "The formation energy is relative to ferromagnetic hcp Gd, hcp Y (ferromagnetic in r²SCAN, unlike the real metal; the moments lower it by about 40 meV per atom), bcc Nb and O₂ molecules."], "on_the_method": {"known_error": "In our tests on 35 oxides of early transition metals to which it gave over 4 eV, HSE06's gap was always wider than the measured one, mostly an edge of absorption, by 1.0 eV on average."}}, "run_times": {"this_property": ["r²SCAN single point, 11 runs: from 9 s (12 atoms, 60 k-points, spin-polarised, light settings) to 50 s (12 atoms, 256 k-points, spin-polarised) on 4 vCPUs, summing to 3.5 min.", "r²SCAN single point, 7 runs (spin-polarised): from 9 s (24 atoms, 30 k-points, light settings) to 5.0 min (96 atoms, 48 k-points) on 16 vCPUs, summing to 5.9 min.", "r²SCAN relaxation, 2 runs (12 atoms): 12 s (75 k-points, 6 steps) and 23 s (60 k-points, spin-polarised, 7 steps) on 4 vCPUs.", "r²SCAN relaxation (96 atoms, 8 k-points, spin-polarised, 5 steps): 4.2 min on 16 vCPUs (Intel Xeon).", "r²SCAN single point with band energies, 5 runs (12 atoms): from 7 s (75 k-points, bands at 27 k-points) to 2.0 min (256 k-points, bands at 111 k-points, spin-polarised) on 4 vCPUs, summing to 4.3 min.", "r²SCAN single point with band energies, 3 runs: from 10 s (12 atoms, 75 k-points, bands at 111 k-points) to 21 min (96 atoms, 48 k-points, bands at 22 k-points, spin-polarised) on 16 vCPUs, summing to 34 min.", "The learned potential PET-MAD, first guess at the structure, which DFT may not use (12 atoms): 13 s on 4 vCPUs (Intel Xeon).", "The learned potential PET-OMat, relaxations of the shaken end members, with the choice of their supercell (96 atoms): 39 s on 4 vCPUs (Intel Xeon).", "icet and the learned potential PET-OMat, search for a special quasirandom structure, and its relaxation to start DFT from, 2 runs (96 atoms): 28 to 36 s each on 4 vCPUs.", "HSE06 single point with band energies (96 atoms, 4 k-points, bands at 1 k-point, spin-polarised): 6.8 min on 32 vCPUs (Intel Xeon).", "Together these used 16 vCPU-hours.", "Its runs, timed or not, include those on its pure end members."]}}